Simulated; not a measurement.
{"formula": "LaCrN2", "space_group": "Cmce", "property": "relaxed structure and formation energy", "method": {"name": "r²SCAN", "program": "dft", "known_error": "On magnetic metals in our tests, it missed measured formation enthalpies by 0.08 eV per atom and volumes by 2% on average. Its competing phases and elements may have used any of our builds. Put on one zero, their energies agreed within 0.13 meV per atom in nine of ten, but about one magnetic run in fifty ended in another state."}, "notes": ["A learned potential took the relaxation's first steps, and DFT finished it. No distortion of lower symmetry was looked for, except any that an order of spins or orbitals brings, so the crystal may be unstable against one.", "The hull is built from a list of measured and predicted phases of these elements, in the same method. Most of those were relaxed by a learned potential and then loosely by DFT, which in a few left the potential's cell as it was.", "In our tests the cohesive energies of 22 transition metals missed by 0.4 eV per atom on average, and a compound carries its elements' errors in proportion.", "The states at the Fermi level are averaged over about 0.1 eV.", "A label such as N1 counts that element's sites, in the structure's order.", "Our list of phases has no other structure of this formula, so none was compared.", "r²SCAN can give a metal moments that are too large, or that the real one lacks, and can choose the wrong order."], "structure": {"cell": {"a": 5.362, "b": 11.613, "c": 7.203}, "sites": [["La", "8f", 0, 0.1727, 0.0812], ["Cr", "8f", 0, 0.0627, 0.6495], ["N", "8e", 0.25, 0.3415, 0.25], ["N", "8f", 0, 0.1026, 0.3984]], "relaxed_in": "r²SCAN", "before_relaxation": {"source": "a calculated one from the Alexandria database", "space_group": "Cmce", "cell": {"a": 5.386, "b": 11.348, "c": 7.273}, "sites": [["La", "8f", 0, 0.1708, 0.0794], ["Cr", "8f", 0, 0.0618, 0.647], ["N", "8e", 0.25, 0.3474, 0.25], ["N", "8f", 0, 0.1073, 0.3998]]}}, "values": {"formation_energy_eV_per_atom": -1.098, "energy_above_hull_meV_per_atom": 99, "cohesive_energy_eV_per_atom": 5.35, "band_gap_eV": 0.0, "states_at_fermi_level_per_eV_per_atom": 0.39, "unenhanced_sommerfeld_coefficient_mJ_per_K2_per_mol_of_atoms": 0.92, "density_g_per_cm3": 6.48, "volume_Å3_per_atom": 14.02, "magnetic_order": "antiferromagnetic", "kind_of_order_is_decided_in_this_method": true, "net_moment_μB_per_formula_unit": 0.0, "dimensions_of_bonding": 3, "is_polar": false, "nearest_neighbours_Å": {"Cr–N": 1.87, "La–N": 2.43}, "neighbours": {"La": "8 N at 2.43 to 2.92 Å, 5 Cr at 3.11 to 3.40 Å and 4 La (2 at 3.43 and 2 at 3.62 Å)", "Cr": "4 N (1 at 1.87, 2 at 1.89 and 1 at 1.95 Å), 3 Cr (1 at 2.60 and 2 at 3.05 Å) and 5 La at 3.11 to 3.40 Å", "N1": "2 Cr at 1.89 Å (108° apart) and 4 La (2 at 2.67 and 2 at 2.74 Å)", "N2": "2 Cr at 1.87 and 1.95 Å (86° apart) and 4 La (1 at 2.43, 2 at 2.81 and 1 at 2.92 Å)"}, "lowest_mixture_of_other_formulas": [{"formula": "CrN", "space_group": "Fm-3m", "share_of_atoms": 0.5, "formation_energy_eV_per_atom": -0.862, "structure_is_from": "the Materials Project"}, {"formula": "LaN", "space_group": "I4mm", "share_of_atoms": 0.5, "formation_energy_eV_per_atom": -1.531, "structure_is_from": "our own calculations"}], "energy_above_that_mixture_meV_per_atom": 99}, "notes_on_the_results": {"notes": ["Through its 8 N, La shares faces with 6 La and 1 Cr, edges with 3 Cr, and corners with 4 La and 7 Cr. Through its 4 N, Cr shares a face with 1 La, edges with 3 La and 1 Cr, and corners with 7 La and 2 Cr (Cr–N–Cr 108°).", "The formation energy is relative to double hcp La, antiferromagnetic bcc Cr and N₂ molecules.", "The LaN in the mixture lies 12 meV per atom below a measured form, which is in space group Fm-3m (COD 1537959)."]}, "run_times": {"relaxation_and_ground_state": ["The learned potential PET-OMat, first guess at the structure, which DFT may not use (16 atoms): 10 s on 4 vCPUs (Intel Xeon).", "r²SCAN single point, 2 runs (16 atoms): 21 s (160 k-points, light settings) and 26 s (48 k-points, spin-polarised) on 4 vCPUs (Intel Xeon).", "r²SCAN single point, 20 runs (spin-polarised): from 11 s (16 atoms, 144 k-points, light settings) to 77 s (32 atoms, 96 k-points, light settings) on 16 vCPUs (Intel Xeon), summing to 10 min.", "r²SCAN relaxation, 3 runs (spin-polarised): from 40 s (32 atoms, 96 k-points, 5 steps) to 73 s (32 atoms, 96 k-points, 7 steps) on 16 vCPUs (Intel Xeon), summing to 2.8 min.", "r²SCAN single point with band energies (32 atoms, 210 k-points, bands at 116 k-points, spin-polarised): 2.2 min on 16 vCPUs (Intel Xeon).", "Together these used 4.1 vCPU-hours."]}}